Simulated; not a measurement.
{"formula": "FrHgPo", "space_group": "Immm", "property": "refractive index and optical absorption", "method": {"name": "r²SCAN+rVV10 by independent particles, moved to HSE06's gap, without excitons, local fields, phonons or spin–orbit coupling", "program": "dft", "known_error": "In our test on PbTe, whose gap spin–orbit coupling nearly closes, this method falsely made it a solar cell of 28% efficiency."}, "notes": ["Coordinates of k are in the reciprocal axes of the conventional cell.", "The remaining notes are on the crystal's structure and ground state.", "Nearly all the compounds of Fr and Po from which the hull is built are copies of like elements' compounds, so a missing competing phase is likelier than usual.", "Without spin–orbit coupling, the gap in r²SCAN+rVV10 of a compound of Pb, Bi or Po can be far wider than the real one, as it is in PbTe and Bi₂Te₃.", "With spin–orbit coupling a gap in r²SCAN+rVV10 is usually too narrow, so it needn't be nearer the real one than the gap without."], "caution": "Some of these results are doubtful; see the notes after them.", "structure": {"cell": {"a": 4.816, "b": 10.193, "c": 10.683}, "sites": [["Fr", "4g", 0, 0.2253, 0], ["Hg", "4i", 0, 0, 0.3714], ["Po", "4j", 0.5, 0, 0.2128]], "relaxed_in": "r²SCAN+rVV10", "starting_structure": "a guess, made by putting other elements into another crystal's structure, with its cell estimated from like compounds, by learned potentials and a fit to DFT's volumes"}, "values": {"refractive_index_at_long_wavelengths": 3.72, "electronic_permittivity": 15.6, "refractive_index_at_589_nm": 2.83, "refractive_index_at_589_nm_by_polarisation": {"along a": 3.2, "along b": 2.45, "along c": 2.84}, "birefringence_at_long_wavelengths": 3.177, "birefringence_at_589_nm": 0.755, "abbe_number": null, "onset_of_direct_absorption_at_1_per_μm_eV": 0.37, "onset_above_band_gap_eV": 0.0, "onset_of_direct_absorption_at_10_per_μm_eV": 1.44, "direct_absorption_at_589_nm_per_μm": 23, "efficiency_of_an_ideal_solar_cell_0.5_μm_thick_by_direct_absorption_percent": 8.2}, "ground_state": {"method": "r²SCAN+rVV10", "program": "dft", "energy_above_hull_meV_per_atom": 0, "magnetic_order": "none"}, "notes_on_the_results": {"notes": ["Spin–orbit coupling takes much of HSE06's gap, so this spectrum, which lacks it, may be far from the real one.", "Every transition is moved up by 0.20 eV, which makes the least direct gap 0.37 eV, as in HSE06. That is also its band gap.", "The transition across r²SCAN+rVV10's least direct gap, at a point near k = (0, 0, 0.53), is allowed: its Kane energy 2|p|²/m is 1.86 eV, as a mean over polarisations (0.00 along a, 0.00 along b and 5.6 along c).", "Some polarisation reaches 1 per μm at 0.37 eV, and at 1.84 eV all of them do, a spread of 1.47 eV. By axis, it is first reached at 0.53 eV along a, 1.84 eV along b and 0.37 eV along c.", "Up to 7 eV, the mean ε₂, smoothed by 0.1 eV, has peaks of 13 at 0.5 eV, 6.6 at 2.0 eV, 8.7 at 3.0 eV and 5.2 at 6.8 eV.", "Light of 589 nm lies above the direct gap, so the index there is the real part of a complex one, which we haven't tested and which can change fast with the wavelength. The mean index doesn't rise from 656 nm to 486, where it is 3.05 and 2.79, so it has no Abbe number.", "The mean indices, the absorption, its onsets and the efficiency are from n and k averaged over the three principal polarisations, whose permittivities are the eigenvalues of the complex tensor. The electronic permittivity is the mean of those eigenvalues in the static limit, and so needn't be the mean index squared. At 589 nm the three polarisations have indices of 2.45, 2.84 and 3.20, and coefficients 4πk/λ of 2.4, 22 and 44 per μm. Where the polarisations differ much, a real film or powder can be far from their mean, depending on its grains' size and orientation.", "Sunlight (AM1.5G) offers 67.3 mA/cm² above the band gap of 0.37 eV, of which a film 500 nm thick on a mirror, with no reflection at its front, absorbs 67.2. With only the radiative loss of a perfect absorber with that gap, a film's efficiency would be 8.2%. That is as uncertain as the absorption near the edge.", "The shift exceeds the gap that it corrects, so the strength of the absorption near the edge is uncertain. If p, d or f levels of Hg and Po form a band edge, spin–orbit coupling mixes them, which can shrink the spread between polarisations.", "Spin–orbit coupling, which is left out, leaves little or no band gap, and may move the onsets too. A solar cell's efficiency could be far from this one.", "The onsets share the error of HSE06's gap. In our tests on 27 semiconductors to which it gave under 1 eV, HSE06 missed the measured gap by 0.2 eV on average."]}, "run_times": {"this_property": ["HSE06 single point with band energies, 3 runs (6 atoms, 81 k-points): from 27 s (bands at 10 k-points) to 35 s (bands at 9 k-points) on 32 vCPUs (Intel Xeon), summing to 94 s.", "r²SCAN+rVV10 single point with independent-particle optics, 2 runs (6 atoms, 144 k-points): 40 s (1 k-point for the optics, 10 empty bands) and 17 min (44 empty bands, k·p interpolation between the k-points) on 4 vCPUs (Intel Xeon).", "Together these used 2.0 vCPU-hours."]}}